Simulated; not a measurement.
{"formula": "Ca6Cu3Ge5", "space_group": "Cm", "property": "electric field gradients and quadrupole couplings", "method": {"name": "r²SCAN", "program": "dft", "known_error": "In our tests on 74 crystals, 83 quadrupole couplings of various elements lay typically 10% from the measured ones, and within 25% four times in five, though small ones can be far off."}, "notes": ["The gradients are for atoms at rest. Vzz is the tensor's principal value of largest size. A coupling is the size of eQVzz/h, for the isotope's tabulated quadrupole moment Q (Stone, IAEA, INDC(NDS)-0833, 2021). A site's number counts its element's sites in the structure's order."], "caution": "Some of these results are doubtful; see the notes after them.", "values": {"sites": {"Ca1": {"Vzz_1e21_V_per_m2": -0.5, "asymmetry": 0.1, "isotope": "43Ca", "quadrupole_coupling_size_MHz": 0.492, "highest_NQR_line_MHz": 0.105}, "Ca2": {"Vzz_1e21_V_per_m2": 0.82, "asymmetry": 0.57, "isotope": "43Ca", "quadrupole_coupling_size_MHz": 0.805, "highest_NQR_line_MHz": 0.167}, "Ca3": {"Vzz_1e21_V_per_m2": 1.15, "asymmetry": 0.36, "isotope": "43Ca", "quadrupole_coupling_size_MHz": 1.13, "highest_NQR_line_MHz": 0.24}, "Ca4": {"Vzz_1e21_V_per_m2": -0.75, "asymmetry": 0.21, "isotope": "43Ca", "quadrupole_coupling_size_MHz": 0.743, "highest_NQR_line_MHz": 0.158}, "Ca5": {"Vzz_1e21_V_per_m2": 0.69, "asymmetry": 0.83, "isotope": "43Ca", "quadrupole_coupling_size_MHz": 0.678, "highest_NQR_line_MHz": 0.135}, "Ca6": {"Vzz_1e21_V_per_m2": -1.36, "asymmetry": 0.97, "isotope": "43Ca", "quadrupole_coupling_size_MHz": 1.34, "highest_NQR_line_MHz": 0.259}, "Cu1": {"Vzz_1e21_V_per_m2": 4.97, "asymmetry": 0.08, "Vzz_axis": "towards a neighbouring Cu", "isotope": "63Cu", "quadrupole_coupling_size_MHz": 26.4, "highest_NQR_line_MHz": 13.2}, "Cu2": {"Vzz_1e21_V_per_m2": 4.7, "asymmetry": 0.3, "Vzz_axis": "at 78° to its shortest bond (to Ge)", "isotope": "63Cu", "quadrupole_coupling_size_MHz": 25.0, "highest_NQR_line_MHz": 12.7}, "Cu3": {"Vzz_1e21_V_per_m2": 1.59, "asymmetry": 0.43, "Vzz_axis": "along b", "isotope": "63Cu", "quadrupole_coupling_size_MHz": 8.47, "highest_NQR_line_MHz": 4.36}, "Ge1": {"Vzz_1e21_V_per_m2": 8.82, "asymmetry": 0.91, "isotope": "73Ge", "quadrupole_coupling_size_MHz": 41.8, "highest_NQR_line_MHz": 6.48}, "Ge2": {"Vzz_1e21_V_per_m2": 10.8, "asymmetry": 0.41, "isotope": "73Ge", "quadrupole_coupling_size_MHz": 51.1, "highest_NQR_line_MHz": 8.4}, "Ge3": {"Vzz_1e21_V_per_m2": 10.1, "asymmetry": 0.78, "isotope": "73Ge", "quadrupole_coupling_size_MHz": 47.8, "highest_NQR_line_MHz": 7.55}, "Ge4": {"Vzz_1e21_V_per_m2": 8.89, "asymmetry": 0.88, "isotope": "73Ge", "quadrupole_coupling_size_MHz": 42.2, "highest_NQR_line_MHz": 6.57}, "Ge5": {"Vzz_1e21_V_per_m2": 6.75, "asymmetry": 0.27, "isotope": "73Ge", "quadrupole_coupling_size_MHz": 32.0, "highest_NQR_line_MHz": 5.3}}}, "structure": {"cell": {"a": 10.602, "b": 4.425, "c": 14.091, "beta": 111.2}, "sites": [["Ca", "2a", 0, 0, 0], ["Ca", "2a", 0.0577, 0, 0.5338], ["Ca", "2a", 0.1355, 0, 0.3051], ["Ca", "2a", 0.1982, 0, 0.8413], ["Ca", "2a", 0.3478, 0, 0.1577], ["Ca", "2a", 0.8505, 0, 0.6868], ["Cu", "2a", 0.3465, 0, 0.522], ["Cu", "2a", 0.4705, 0, 0.3823], ["Cu", "2a", 0.8386, 0, 0.3228], ["Ge", "2a", 0.4887, 0, 0.8427], ["Ge", "2a", 0.5567, 0, 0.6847], ["Ge", "2a", 0.642, 0, 0.1554], ["Ge", "2a", 0.7084, 0, 0.9977], ["Ge", "2a", 0.7306, 0, 0.4585]], "relaxed_in": "r²SCAN", "starting_structure": "a guess, made by putting other elements into another crystal's structure, and relaxing or resizing it with learned potentials"}, "ground_state": {"method": "r²SCAN", "program": "dft", "energy_above_hull_meV_per_atom": 23, "magnetic_order": "none"}, "notes_on_the_results": {"notes": ["By Löwdin's projections, Cu1's d orbitals hold 9.74 electrons, and dxy + dx²−y² − (dxz + dyz)/2 − dz² is −0.04, with z along the axis of Vzz; Cu2's d orbitals hold 9.78 electrons, and dxy + dx²−y² − (dxz + dyz)/2 − dz² is −0.02, with z along the axis of Vzz; Cu3's d orbitals hold 9.74 electrons, and dxy + dx²−y² − (dxz + dyz)/2 − dz² is −0.03, with z along the axis of Vzz. These counts move charge from anions to cations, so they compare only between sites with like neighbours, and to about 0.03 electron. A positive imbalance makes Vzz more positive, but uneven p orbitals, which aren't counted, often outweigh it.", "At Ca1, Ca2, Ca3, Ca4, Ca5, Ca6, Ge1, Ge2, Ge3, Ge4 and Ge5, a coarser mesh of k-points may change the gradient by up to a quarter, or by 0.04 × 10²¹ V/m² where it is small.", "Where the asymmetry is near 1, Vzz's sign and axis say little."]}, "run_times": {"this_property": ["r²SCAN single point with electric field gradients, 2 runs (14 atoms): 37 s (288 k-points) and 2.0 min (735 k-points) on 16 vCPUs (AMD EPYC).", "r²SCAN single point (14 atoms, 288 k-points): 63 s on 16 vCPUs (AMD EPYC).", "Together these used 59 vCPU-minutes."]}}